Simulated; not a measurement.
{"formula": "Ca3SbP", "space_group": "P2_1/c", "property": "Bader charges", "method": {"name": "r²SCAN+rVV10, with Bader's analysis of the density", "program": "our DFT code", "known_error": "In our tests on over 100 crystals, our DFT code's and VASP's mean charges of an element differed by 0.01 e in the median, and by about 0.3 e at most, in perchlorates, where our DFT code's match a calculation with all the electrons."}, "notes": ["A Bader charge is not an oxidation state: in a salt it's usually smaller, and in an alloy it also counts how the atoms share the space.", "Our own script averages the atoms' charges, and gives any maximum of the density on a bond between two like atoms of a non-metal or metalloid to those atoms.", "The values leave out spin–orbit coupling.", "The remaining notes are on the crystal's structure and ground state.", "The gap in r²SCAN+rVV10 is typically 20 to 30% too narrow, by our tests."], "caution": "The crystal's structure or ground state is in some doubt; see the notes after the results.", "values": {"mean_charges_e": {"Ca": 1.39, "Sb": -2.1, "P": -2.06}, "mean_basin_volumes_Å3": {"Ca": 15.5, "Sb": 55.9, "P": 37.6}}, "structure": {"cell": {"a": 8.396, "b": 9.374, "c": 7.645, "beta": 111.68}, "sites": [["Ca", "4e", 0.0029, 0.0875, 0.2971], ["Ca", "4e", 0.2786, 0.0965, 0.0703], ["Ca", "4e", 0.3544, 0.7051, 0.9712], ["Sb", "4e", 0.3516, 0.0776, 0.6953], ["P", "4e", 0.1098, 0.656, 0.6033]], "relaxed_in": "r²SCAN+rVV10", "starting_structure": "a calculated one from the Alexandria database"}, "ground_state": {"method": "r²SCAN+rVV10", "program": "our DFT code", "energy_above_hull_meV_per_atom": 29, "magnetic_order": "none"}, "notes_on_the_results": {"notes": ["The remaining notes are on the crystal's structure and ground state.", "The crystal lies 29 meV per atom above another structure of this formula, one from Alexandria in space group Pnma."]}, "run_times": {"this_property": ["Our DFT code, r²SCAN+rVV10 single point with Bader charges (20 atoms, 72 k-points): 27 s on 16 vCPUs (Intel Xeon)."]}}